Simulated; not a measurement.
{"material": "amorphous SiO₂/largely crystalline HfO₂ with an oxide layer of 75% Y and 25% Tl", "family": "dipole layers between amorphous silica and largely crystalline hafnia", "design": {"dopant": "Tl", "codopant": "Y", "share": 75}, "added_cations_1e14_per_cm2": {"Tl": 1.81, "Y": 5.44}, "method": "Learned potentials made this structure. NEP89 quenched the two films, and PET-MAD relaxed them, and then, with every mass set to 25 u, melted the middle of the stack at 5000 K, held it at 3200 K for 4.5 ps, cooled it to 1400 K in 9 ps and then to 100 K, and relaxed it. r²SCAN at 500 eV (PAW, Γ point, dipole correction) then relaxed it for up to 12 steps, towards 0.12 eV/Å. Atoms tagged 0 stayed where the potentials put them, and those tagged 2 moved as one body. The undoped stacks' and crystalline oxides' values were calculated beforehand in the DFT code, with the same PAW files. A threshold shift is the vacuum step of a blank, which is the same stack with a layer of HfO₂, less this stack's.", "check_against_measurements": "This method missed its check: for six elements, differences between mean shifts were 0.32 V off, where 0.25 was allowed and predicting no change gives 0.44. That supports a large change's direction, and not its size. The other quantities are unchecked. No measured shift was compared for Tl. Measured with Y alone, in other stacks: −0.14 V for 0.1 nm of its oxide, and −0.22 V for 0.7 nm (Zheng et al., IEEE Transactions on Electron Devices, 2022).", "limits": "There is no silicon channel, gate metal or fixed charge, and the layer was put at the interface by hand. The potentials have no explicit long-range electrostatics. PET-MAD's energies favour large dipoles more than r²SCAN's do, so it probably exaggerates differences between layers. The slab's free faces can set its gap. The melt's height is fixed by an assumed volume for each oxide, which the added thickness mostly repeats.", "note": "This is one small glass. Its step scatters from glass to glass by 0.6 to 1.2 V, depending on the layer, so only the mean of many is a prediction. A state's shares are as the DFT code divides it among the atoms, and another division would give other shares.", "zero_of_the_shifts": "The blank only adds HfO₂ to HfO₂, which should shift nothing, yet its vacuum step lies 0.26 ± 0.05 V from that of the stack with no layer, for an unknown cause. So the zero of these shifts is unsure by about that much, and those from the blank were mostly more negative than the measured ones.", "threshold_shift_of_all_cells_V": {"mean": -0.614, "standard_error": 0.071, "cells": 126, "mean_from_the_stack_with_no_layer": -0.345}, "r2SCAN": {"vacuum_step_hafnia_less_silica_eV": -1.377, "slab_gap_eV": 3.465, "highest_filled_state_shares": {"O": 0.68, "Si": 0.01, "Hf": 0.01, "Tl": 0.26, "Y": 0.03}, "lowest_empty_state_shares": {"O": 0.48, "Si": 0.0, "Hf": 0.51, "Tl": 0.0, "Y": 0.0}, "threshold_shift_V": -0.148, "largest_force_left_eV_per_angstrom": 0.07, "dopants": {"Tl": {"effective_coordination_number": 6.93, "oxygen_bond_angstrom": 2.875, "share_of_its_oxygens_on_Si": 0.73, "share_of_its_oxygens_on_Hf": 0.33}, "Y": {"effective_coordination_number": 4.88, "oxygen_bond_angstrom": 2.252, "share_of_its_oxygens_on_Si": 0.52, "share_of_its_oxygens_on_Hf": 0.56}}, "Si_O_Si_bridges": 41, "oxygens_on_one_Si": 14, "O_O_bonds": 0}, "structure_from_the_learned_potentials": {"cell_angstrom": [10.5, 10.5, 29.0], "elements": "O Si Si O O O Si O O O O Si O Si Si O Si Si O O O Si Si O O O O O O O O O Si O O O Si Si O O O Si O O O O Si O Si O Si O O O O Si O O Si Si O O Si Si O O Si O Si O O O Hf O O Hf O O Hf O O O Hf Hf Hf O O Hf O O Hf O O Hf O O O Hf O O O O O O Hf Hf O O O O O O O O O O O Hf Hf O O O O O O Hf Hf O O Hf O O Hf Hf Hf O O O O Hf O Hf Hf Hf Tl O Tl Y O Y O Y O O O O Y Y Y O O O", "tags": "110111100111101011111011101101111001010000000011000001100111110010010000122122112221122122111222111111122111211212221221112122122211222221111221111111111111111111", "positions_angstrom": [[1.568, 2.629, 9.712], [1.746, 8.107, 9.412], [0.545, 3.571, 8.826], [1.221, 4.009, 11.943], [10.268, 4.481, 9.922], [9.308, 3.035, 11.933], [4.755, 2.364, 11.588], [4.433, 6.752, 5.239], [5.133, 9.379, 5.735], [8.419, 9.22, 10.174], [4.842, 5.506, 9.448], [10.152, 4.392, 11.555], [7.074, 0.793, 14.826], [8.955, 9.348, 6.876], [3.884, 9.309, 11.388], [5.259, 4.156, 5.295], [10.012, 6.351, 16.105], [9.295, 7.926, 10.665], [9.026, 0.503, 12.78], [4.897, 1.787, 10.075], [9.627, 5.606, 12.379], [8.358, 6.497, 8.13], [4.785, 8.092, 13.918], [5.012, 3.941, 11.718], [3.193, 2.393, 12.0], [4.256, 7.725, 7.677], [8.804, 6.714, 9.681], [8.991, 8.09, 12.242], [6.817, 6.023, 8.053], [5.572, 1.554, 12.741], [8.522, 6.126, 15.522], [6.557, 6.204, 11.818], [5.668, 0.486, 9.478], [9.848, 2.943, 7.852], [9.446, 10.3, 8.09], [3.37, 10.414, 12.386], [4.066, 5.213, 5.673], [1.752, 2.585, 11.348], [5.896, 3.523, 7.706], [5.955, 1.586, 5.78], [10.474, 4.151, 5.563], [6.244, 3.152, 6.16], [1.408, 8.662, 7.913], [2.59, 8.597, 5.672], [10.284, 9.016, 5.95], [8.441, 7.936, 7.45], [6.474, 4.64, 11.673], [9.683, 1.099, 10.246], [6.064, 0.06, 6.394], [7.864, 3.404, 5.973], [1.165, 8.214, 6.38], [2.559, 4.74, 5.226], [1.379, 4.453, 7.729], [7.245, 0.833, 9.554], [0.884, 1.402, 12.03], [1.242, 4.994, 6.177], [0.971, 6.608, 6.209], [2.475, 6.651, 9.242], [9.777, 1.5, 11.81], [8.7, 0.131, 9.468], [5.301, 9.796, 10.581], [6.948, 4.203, 10.109], [9.262, 3.897, 6.638], [3.867, 6.323, 8.466], [2.823, 9.025, 10.192], [5.434, 0.229, 7.894], [4.122, 8.143, 6.078], [0.405, 8.083, 10.337], [6.134, 4.733, 8.767], [9.126, 5.378, 7.279], [7.634, 10.082, 6.237], [3.843, 5.244, 7.272], [6.778, 2.931, 14.845], [5.623, 7.676, 21.958], [5.622, 10.399, 21.764], [2.138, 1.414, 19.207], [9.122, 7.675, 21.956], [7.374, 5.189, 23.719], [0.291, 9.165, 17.269], [7.871, 4.057, 19.047], [9.125, 10.399, 21.765], [0.372, 2.748, 23.769], [9.122, 3.896, 23.346], [9.322, 2.824, 19.625], [8.239, 0.646, 16.509], [3.872, 5.19, 23.719], [9.12, 2.425, 21.956], [5.667, 7.787, 19.557], [3.872, 7.998, 23.771], [7.372, 2.748, 23.774], [8.854, 10.125, 19.56], [8.583, 2.599, 15.86], [2.585, 2.523, 17.651], [9.124, 9.145, 23.348], [0.373, 7.998, 23.77], [0.373, 10.44, 23.721], [9.796, 6.432, 17.751], [4.442, 3.642, 17.218], [3.805, 7.091, 20.139], [4.566, 6.699, 14.717], [7.044, 6.348, 20.086], [8.812, 9.376, 17.597], [1.904, 10.197, 18.339], [0.371, 5.19, 23.719], [2.123, 3.895, 23.346], [1.168, 5.583, 18.245], [1.96, 7.685, 17.798], [4.802, 2.514, 15.468], [7.372, 10.438, 23.721], [3.047, 5.23, 17.248], [7.512, 1.405, 20.193], [9.124, 5.149, 21.762], [5.306, 2.646, 18.804], [2.123, 10.398, 21.764], [5.623, 5.15, 21.763], [5.623, 2.425, 21.958], [9.202, 1.379, 18.292], [5.623, 3.896, 23.346], [7.372, 6.561, 22.245], [0.323, 3.801, 18.738], [6.601, 0.555, 17.626], [1.02, 6.621, 19.954], [2.123, 2.424, 21.956], [4.041, 9.197, 14.918], [3.873, 2.749, 23.772], [3.872, 1.309, 22.247], [6.112, 4.161, 19.928], [7.373, 7.997, 23.773], [2.122, 5.149, 21.763], [2.123, 9.145, 23.347], [6.291, 4.307, 16.289], [4.409, 9.378, 19.124], [0.372, 6.56, 22.245], [5.623, 9.146, 23.348], [0.371, 1.31, 22.246], [2.122, 7.676, 21.954], [3.872, 10.439, 23.722], [0.325, 1.437, 20.192], [3.827, 1.237, 20.171], [2.148, 8.36, 19.716], [0.056, 9.061, 19.476], [7.372, 1.31, 22.247], [3.872, 6.561, 22.245], [5.676, 0.496, 19.35], [2.707, 4.724, 14.028], [1.909, 2.126, 14.78], [0.645, 9.268, 13.362], [7.402, 5.795, 17.528], [7.042, 9.303, 19.796], [3.619, 0.96, 14.272], [5.277, 5.129, 18.545], [7.918, 6.558, 13.376], [7.091, 4.087, 13.17], [0.15, 7.8, 15.701], [4.207, 8.032, 12.36], [6.397, 8.424, 13.765], [3.94, 7.342, 16.664], [0.518, 2.583, 16.195], [7.039, 10.286, 12.86], [0.53, 5.067, 16.073], [5.908, 7.455, 17.604], [10.433, 0.305, 16.164]]}, "structure_after_r2SCAN": {"cell_angstrom": [10.5, 10.5, 29.0], "elements": "O Si Si O O O Si O O O O Si O Si Si O Si Si O O O Si Si O O O O O O O O O Si O O O Si Si O O O Si O O O O Si O Si O Si O O O O Si O O Si Si O O Si Si O O Si O Si O O O Hf O O Hf O O Hf O O O Hf Hf Hf O O Hf O O Hf O O Hf O O O Hf O O O O O O Hf Hf O O O O O O O O O O O Hf Hf O O O O O O Hf Hf O O Hf O O Hf Hf Hf O O O O Hf O Hf Hf Hf Tl O Tl Y O Y O Y O O O O Y Y Y O O O", "tags": "110111100111101011111011101101111001010000000011000001100111110010010000122122112221122122111222111111122111211212221221112122122211222221111221111111111111111111", "positions_angstrom": [[1.641, 2.642, 9.633], [1.779, 8.123, 9.398], [0.545, 3.571, 8.826], [1.391, 3.986, 11.87], [10.278, 4.439, 9.951], [9.53, 3.001, 12.068], [4.897, 2.349, 11.512], [4.433, 6.752, 5.239], [5.133, 9.379, 5.735], [8.49, 9.318, 10.234], [4.846, 5.503, 9.447], [10.304, 4.373, 11.588], [7.3, 0.553, 14.476], [8.955, 9.348, 6.876], [4.013, 9.251, 11.272], [5.259, 4.156, 5.295], [10.393, 6.07, 15.694], [9.341, 7.954, 10.647], [9.263, 0.395, 12.685], [4.94, 1.79, 9.986], [9.805, 5.633, 12.355], [8.358, 6.497, 8.13], [4.977, 7.924, 13.663], [5.098, 3.938, 11.658], [3.338, 2.328, 11.899], [4.256, 7.725, 7.677], [8.839, 6.762, 9.662], [8.989, 8.089, 12.211], [6.817, 6.023, 8.053], [5.869, 1.544, 12.531], [8.869, 5.849, 15.232], [6.654, 6.191, 11.671], [5.724, 0.5, 9.439], [9.848, 2.943, 7.852], [9.446, 10.3, 8.09], [3.637, 10.352, 12.328], [4.066, 5.213, 5.673], [1.908, 2.564, 11.254], [5.896, 3.523, 7.706], [5.955, 1.586, 5.78], [10.474, 4.151, 5.563], [6.244, 3.152, 6.16], [1.408, 8.662, 7.913], [2.59, 8.597, 5.672], [10.284, 9.016, 5.95], [8.441, 7.936, 7.45], [6.562, 4.626, 11.567], [9.716, 1.224, 10.193], [6.064, 0.06, 6.394], [7.864, 3.404, 5.973], [1.165, 8.214, 6.38], [2.559, 4.74, 5.226], [1.379, 4.453, 7.729], [7.292, 0.869, 9.531], [1.064, 1.341, 11.886], [1.242, 4.994, 6.177], [0.971, 6.608, 6.209], [2.483, 6.656, 9.254], [9.959, 1.476, 11.778], [8.757, 0.205, 9.458], [5.424, 9.745, 10.476], [7.013, 4.159, 10.027], [9.262, 3.897, 6.638], [3.867, 6.323, 8.466], [2.877, 9.062, 10.131], [5.434, 0.229, 7.894], [4.122, 8.143, 6.078], [0.445, 8.127, 10.332], [6.134, 4.733, 8.767], [9.126, 5.378, 7.279], [7.634, 10.082, 6.237], [3.843, 5.244, 7.272], [7.068, 2.687, 14.484], [6.085, 7.32, 21.481], [6.084, 10.043, 21.288], [2.591, 1.072, 18.776], [9.584, 7.319, 21.48], [7.836, 4.834, 23.243], [0.71, 8.866, 16.805], [8.311, 3.715, 18.632], [9.587, 10.043, 21.288], [0.834, 2.393, 23.293], [9.584, 3.541, 22.87], [9.767, 2.486, 19.169], [8.635, 0.345, 15.993], [4.334, 4.834, 23.243], [9.582, 2.069, 21.48], [6.133, 7.452, 19.148], [4.334, 7.642, 23.295], [7.834, 2.392, 23.298], [9.28, 9.82, 19.057], [8.932, 2.309, 15.416], [3.076, 2.255, 17.329], [9.586, 8.79, 22.871], [0.835, 7.642, 23.294], [0.835, 10.084, 23.245], [10.24, 6.182, 17.346], [4.834, 3.404, 16.89], [4.236, 6.813, 19.684], [4.968, 6.492, 14.409], [7.565, 6.068, 19.642], [9.234, 9.079, 17.138], [2.348, 9.902, 17.837], [0.833, 4.834, 23.243], [2.585, 3.54, 22.869], [1.584, 5.297, 17.805], [2.34, 7.38, 17.389], [5.132, 2.312, 15.165], [7.834, 10.083, 23.245], [3.457, 4.991, 16.885], [7.99, 1.074, 19.717], [9.586, 4.794, 21.285], [5.762, 2.282, 18.38], [2.585, 10.042, 21.288], [6.085, 4.794, 21.287], [6.085, 2.069, 21.482], [9.661, 1.1, 17.779], [6.085, 3.54, 22.87], [7.834, 6.205, 21.769], [0.714, 3.49, 18.216], [7.058, 0.232, 17.176], [1.425, 6.3, 19.539], [2.585, 2.068, 21.48], [4.201, 8.901, 14.761], [4.335, 2.393, 23.296], [4.334, 0.954, 21.771], [6.559, 3.714, 19.52], [7.835, 7.642, 23.297], [2.584, 4.794, 21.286], [2.585, 8.79, 22.87], [6.692, 4.026, 15.982], [4.892, 9.025, 18.515], [0.834, 6.204, 21.768], [6.085, 8.79, 22.871], [0.833, 0.954, 21.77], [2.584, 7.32, 21.478], [4.334, 10.084, 23.246], [0.768, 1.116, 19.721], [4.284, 0.844, 19.714], [2.533, 8.043, 19.288], [0.5, 8.78, 19.014], [7.834, 0.954, 21.771], [4.334, 6.205, 21.769], [6.115, 0.131, 18.861], [3.058, 4.583, 13.832], [2.228, 1.953, 14.575], [0.924, 9.186, 13.133], [7.872, 5.472, 17.227], [7.484, 8.991, 19.347], [3.886, 0.729, 14.259], [5.671, 4.795, 18.277], [7.981, 6.478, 13.288], [7.273, 4.066, 12.97], [0.539, 7.498, 15.26], [4.303, 7.906, 12.149], [6.536, 8.382, 13.51], [4.377, 7.147, 16.384], [0.738, 2.374, 15.882], [7.287, 10.092, 12.462], [0.893, 4.776, 15.656], [6.389, 7.077, 17.216], [10.817, -0.018, 15.67]]}, "run_times": ["melt and quench of 2 cells with the learned potential PET-MAD, 64 runs (162 atoms): 1,993 to 5,493 s each on 4 vCPUs (AMD EPYC, Intel Xeon).", "r²SCAN relaxation, 126 runs (162 atoms): 98 to 1,571 s each on 16 vCPUs (AMD EPYC, Intel Xeon).", "HSE06 single point, 3 runs (162 atoms): 834 to 1,563 s each on 16 vCPUs (Intel Xeon)."]}